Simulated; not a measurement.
{"material": "Lu2Ir3Si5", "space_group": "Ibam (72)", "method": "Plane-wave PAW DFT in our DFT code, on a perfect, fully ordered crystal, which may really be disordered, or stable only at another pressure or temperature. The main method, r²SCAN, relaxed it at 0 K within its space group, and searched its primitive cell for a lower electronic or magnetic state. Its Fermi surface is in r²SCAN, PBEsol, LAK (the meta-GGA of Lebeda, Aschebrock and Kümmel), HSE06 and r²SCAN with spin–orbit coupling, all from that structure and any moments, with no further search. Spin–orbit coupling is left out unless it's named. The interpolated bands were cut into sheets at a row of energies, for a thermal mean at 295 K, and Chambers's formula was summed over the electrons' semiclassical orbits on them, without magnetic breakdown. Except in any section on phonons, the scattering isn't calculated. Every state is assumed to have either the same mean free path λ or the same relaxation time, whose size then cancels from the weak-field Hall coefficient. In r²SCAN, PBEsol, LAK, HSE06 and r²SCAN with spin–orbit coupling the sheets are the program's coarser ones, since the run with the usual ones failed. The Hall tensors for assumed scattering in r²SCAN, PBEsol, LAK, HSE06 and r²SCAN with spin–orbit coupling, at 295 K, and any bands' parts of them, come instead from further runs, in which our own code summed the weak-field limit of Chambers's formula over the sheets' triangles, with no orbits. Those sheets were cut at the usual accuracy, though in PBEsol, LAK, HSE06 and r²SCAN with spin–orbit coupling without the program's optional refinement.", "definitions": "The Hall tensor R is that of E = (R B) × J, and is negative for electrons. Its mean is a third of its trace. The Hall density is 1/|eR|, from that mean, and counts the carriers only for a single round pocket. ρλ is the resistivity times an equal path, and its mean is that of the mean conductivity. The Hall mobility is the size of the mean R over the mean resistivity, so in an anisotropic metal it mixes directions. It's left out where the anisotropy is extreme, or puts it above the mobility for every choice of axes. The ballistic conductance is per area of the named plane. x lies along a, y in the plane of a and b, and z at right angles to both.", "tests": "Our tests, as shares of a Hall tensor's largest component (or of 0.5e-10 m³/C, if that is more), for assumed scattering: in the main method, finer meshes and sheets moved about 4,000 metals' tensors at 0 K by a median 0.3%, about one in 100 by over 10%, and the worst by 56%. Our own sum over the triangles stands in for the orbits where the usual sheets failed, where ρλ differs over tenfold between directions, or where the tensors at 0 and 295 K lie very far apart. In PBEsol, VASP with BoltzTraP2 repeated 131 cells of up to 8 atoms within a median 2.5% for equal paths and 5% for equal times, though a tenth were over about 20% off, and the worst 73%. The finer settings moved the mean transverse magnetoresistance at 100 T nm by a median 0.3% of itself and up to 20%, where it's over 0.001%. HSE06's k-mesh is twice as coarse as the others', and neither it nor the phonons' meshes were tested.", "lab_check": "Our Hall coefficients missed their lab check, which was fixed beforehand for equal paths. In 15 nonmagnetic compounds at room temperature, two of them silicides and none an aluminide, the main method's differed from the measured ones by a median 59%, with one sign wrong, and 5 of 14 elements' signs were wrong too. For equal times the compounds' differed by 57%, with no sign wrong. With the phonons' own scattering they differed by 39%, with no sign wrong, in the 14 that gave a value. Most of the measurements are of films or were read off figures, and three doubtful ones were left out. Other studies of three of our worst misses, which we looked for only afterwards, differ from those used by up to tenfold and lie nearer to ours, so these figures may overstate our errors up to twofold.", "doubts": ["Some of these results are doubtful; see the notes after them."], "with_the_phonons'_scattering": "Its phonons weren't calculated, so its stability is unchecked too.", "Hall_coefficient_at_295_K_for_assumed_scattering_1e-10_m3_C": {"r²SCAN": {"equal_mean_free_paths": {"field along a": 8.41, "field along b": 0.032, "field along c": 3.62, "mean": 4.02}, "equal_relaxation_times": {"field along a": 9.23, "field along b": -1.78, "field along c": 6.21, "mean": 4.55}}, "PBEsol": {"equal_mean_free_paths": {"field along a": 8.59, "field along b": -0.411, "field along c": 3.72, "mean": 3.96}, "equal_relaxation_times": {"field along a": 9.24, "field along b": -1.09, "field along c": 6.49, "mean": 4.88}}, "LAK": {"equal_mean_free_paths": {"field along a": 8.6, "field along b": -0.24, "field along c": 4.16, "mean": 4.17}, "equal_relaxation_times": {"field along a": 9.13, "field along b": -1.77, "field along c": 5.72, "mean": 4.36}}, "HSE06": {"equal_mean_free_paths": {"field along a": 8.89, "field along b": 0.085, "field along c": 6.33, "mean": 5.1}, "equal_relaxation_times": {"field along a": 9.76, "field along b": -0.676, "field along c": 8.6, "mean": 5.9}}, "r²SCAN with spin–orbit coupling": {"equal_mean_free_paths": {"field along a": 12.4, "field along b": -0.282, "field along c": 5.38, "mean": 5.82}, "equal_relaxation_times": {"field along a": 16.4, "field along b": 0.543, "field along c": 7.41, "mean": 8.12}}}, "its_mean_for_equal_paths": {"sign": "All 5 methods with a value have it positive, though they share that assumption.", "range_across_methods_1e-10_m3_C": 1.86, "as_percent_of_their_mean_size": 40.0}, "from_that_mean": {"r²SCAN": {"sign": "as of holes", "Hall_density_1e22_per_cm3": 1.55, "Hall_density_per_atom": 0.25, "Hall_mobility_for_each_nm_of_path_cm2_V_s": 1.39}, "PBEsol": {"sign": "as of holes", "Hall_density_1e22_per_cm3": 1.57, "Hall_density_per_atom": 0.254, "Hall_mobility_for_each_nm_of_path_cm2_V_s": 1.39}, "LAK": {"sign": "as of holes", "Hall_density_1e22_per_cm3": 1.5, "Hall_density_per_atom": 0.241, "Hall_mobility_for_each_nm_of_path_cm2_V_s": 1.44}, "HSE06": {"sign": "as of holes", "Hall_density_1e22_per_cm3": 1.22, "Hall_density_per_atom": 0.197, "Hall_mobility_for_each_nm_of_path_cm2_V_s": 1.77}, "r²SCAN with spin–orbit coupling": {"sign": "as of holes", "Hall_density_1e22_per_cm3": 1.07, "Hall_density_per_atom": 0.173, "Hall_mobility_for_each_nm_of_path_cm2_V_s": 1.64}}, "by_band_in_r²SCAN_for_equal_paths": {"about": "The bands near the Fermi level, upwards in energy, but for those with next to no part. Two that a screw axis sticks together on a face of the zone count as one.", "bands": [{"percent_of_the_conductivity": 0.0, "part_of_the_mean_Hall_coefficient_1e-10_m3_C": 0.085}, {"percent_of_the_conductivity": 5.5, "part_of_the_mean_Hall_coefficient_1e-10_m3_C": 4.58}, {"percent_of_the_conductivity": 46.4, "part_of_the_mean_Hall_coefficient_1e-10_m3_C": 7.38}, {"percent_of_the_conductivity": 44.4, "part_of_the_mean_Hall_coefficient_1e-10_m3_C": -6.23}, {"percent_of_the_conductivity": 3.7, "part_of_the_mean_Hall_coefficient_1e-10_m3_C": -1.8}]}, "magnetoresistance": {"about": "The rise of the resistivity in a field, in % and to no finer than 0.001, for equal paths. It depends only on the field times the path. A mean is over fields and currents along x, y and z. These values have no lab check.", "transverse_mean": {"r²SCAN": {"100 T nm": 4.0, "1000 T nm": 80.0}, "PBEsol": {"100 T nm": 4.1, "1000 T nm": 81.0}, "LAK": {"100 T nm": 4.1, "1000 T nm": 80.0}, "HSE06": {"100 T nm": 4.1, "1000 T nm": 82.0}, "r²SCAN with spin–orbit coupling": {"100 T nm": 3.3, "1000 T nm": 80.0}}, "longitudinal_mean": {"r²SCAN": {"100 T nm": 2.0, "1000 T nm": 27.0}, "PBEsol": {"100 T nm": 2.1, "1000 T nm": 28.0}, "LAK": {"100 T nm": 2.1, "1000 T nm": 27.0}, "HSE06": {"100 T nm": 2.0, "1000 T nm": 25.0}, "r²SCAN with spin–orbit coupling": {"100 T nm": 1.5, "1000 T nm": 25.0}}, "in_r²SCAN_at_100_T_nm": {"field along x": {"current along x": 2.2, "current along y": 5.0, "current along z": 5.9}, "field along y": {"current along x": 3.0, "current along y": 2.0, "current along z": 3.5}, "field along z": {"current along x": 2.8, "current along y": 4.0, "current along z": 2.0}}}, "Fermi_surface": {"r²SCAN": {"rho_lambda_1e-16_ohm_m2": {"along a": 34.8, "along b": 30.8, "along c": 23.7, "mean": 29.0}, "mean_speed_1e5_m_s": 4.03, "ballistic_conductance_1e15_S_m2": {"(001)": 0.295, "(100)": 0.222, "(010)": 0.242, "(110)": 0.245, "(101)": 0.284, "(011)": 0.281, "(111)": 0.273}}, "PBEsol": {"rho_lambda_1e-16_ohm_m2": {"along a": 34.0, "along b": 30.6, "along c": 23.1, "mean": 28.5}, "mean_speed_1e5_m_s": 3.78, "ballistic_conductance_1e15_S_m2": {"(001)": 0.302, "(100)": 0.226, "(010)": 0.245, "(110)": 0.249, "(101)": 0.291, "(011)": 0.287, "(111)": 0.279}}, "LAK": {"rho_lambda_1e-16_ohm_m2": {"along a": 34.2, "along b": 30.8, "along c": 24.0, "mean": 29.0}, "mean_speed_1e5_m_s": 4.06, "ballistic_conductance_1e15_S_m2": {"(001)": 0.292, "(100)": 0.224, "(010)": 0.242, "(110)": 0.245, "(101)": 0.282, "(011)": 0.279, "(111)": 0.272}}, "HSE06": {"rho_lambda_1e-16_ohm_m2": {"along a": 34.4, "along b": 29.2, "along c": 24.6, "mean": 28.9}, "mean_speed_1e5_m_s": 4.59, "ballistic_conductance_1e15_S_m2": {"(001)": 0.287, "(100)": 0.225, "(010)": 0.251, "(110)": 0.249, "(101)": 0.279, "(011)": 0.277, "(111)": 0.271}}, "r²SCAN with spin–orbit coupling": {"rho_lambda_1e-16_ohm_m2": {"along a": 36.8, "along b": 33.9, "along c": 36.2, "mean": 35.6}, "mean_speed_1e5_m_s": 3.16, "ballistic_conductance_1e15_S_m2": {"(001)": 0.207, "(100)": 0.2, "(010)": 0.208, "(110)": 0.214, "(101)": 0.208, "(011)": 0.209, "(111)": 0.209}}}, "at_0_K": {"Hall_coefficient_1e-10_m3_C": {"r²SCAN": {"equal_mean_free_paths": {"field along a": 10.5, "field along b": -0.339, "field along c": 6.32, "mean": 5.51}, "equal_relaxation_times": {"field along a": 11.1, "field along b": -2.2, "field along c": 8.35, "mean": 5.76}}}, "largest_change_of_a_component_with_finer_meshes_and_sheets_in_r²SCAN": {"equal_mean_free_paths": {"1e-10_m3_C": 0.012, "percent_of_the_largest_component": 0.1}, "equal_relaxation_times": {"1e-10_m3_C": 0.017, "percent_of_the_largest_component": 0.2}}}, "copper_calculated_likewise": {"Hall_coefficient_at_295_K_1e-10_m3_C": {"with_the_phonons'_scattering": {"r²SCAN": -0.399, "PBEsol": -0.389, "RPBE": -0.477}, "equal_mean_free_paths": {"r²SCAN": -0.357, "PBEsol": -0.358, "LAK": -0.35, "HSE06": -0.375}, "equal_relaxation_times": {"r²SCAN": -0.452, "PBEsol": -0.453, "LAK": -0.444, "HSE06": -0.472}}, "transverse_magnetoresistance_at_100_T_nm_percent": {"r²SCAN": 0.027, "PBEsol": 0.027, "LAK": 0.027, "HSE06": 0.028}}, "structure_in_r²SCAN": {"conventional_cell": {"lengths_A": [9.95, 11.2788, 5.7487], "angles_deg": [90.0, 90.0, 90.0]}, "primitive_vectors_A": [[-4.975, 5.6394, 2.8744], [4.975, -5.6394, 2.8744], [4.975, 5.6394, -2.8744]], "fractional_sites": [["Lu", 0.3687, 0.2271, 0.5958], ["Lu", 0.6313, 0.7729, 0.4042], ["Lu", 0.8687, 0.2729, 0.1416], ["Lu", 0.1313, 0.7271, 0.8584], ["Ir", 0.25, 0.25, 0.0], ["Ir", 0.75, 0.75, 0.0], ["Ir", 0.6399, 0.1162, 0.7561], ["Ir", 0.3601, 0.8838, 0.2439], ["Ir", 0.1399, 0.3838, 0.5237], ["Ir", 0.8601, 0.6162, 0.4763], ["Si", 0.25, 0.75, 0.5], ["Si", 0.75, 0.25, 0.5], ["Si", 0.4762, 0.25, 0.2262], ["Si", 0.0238, 0.25, 0.7738], ["Si", 0.5238, 0.75, 0.7738], ["Si", 0.9762, 0.75, 0.2262], ["Si", 0.1054, 0.1558, 0.2612], ["Si", 0.8946, 0.8442, 0.7388], ["Si", 0.6054, 0.3442, 0.9496], ["Si", 0.3946, 0.6558, 0.0504]]}, "notes_on_the_results": {"doubts": ["In HSE06 the program warned of a possible lower state, with a gap or unpaired spins, though true metals can get that warning too. None was searched for.", "In r²SCAN its bands' parts of the mean Hall coefficient for equal paths nearly cancel, so unequal scattering could change even its sign."]}, "run_times": ["relaxation of the crystal in our DFT code, with no result as it ran out of memory: 596 s on 32 vCPUs (Intel Xeon).", "relaxation of the crystal in our DFT code, with no result as it ran out of memory: 769 s on 60 vCPUs (Intel Xeon).", "r²SCAN relaxation of the crystal, with a search for lower electronic states, in our DFT code (20 atoms): 443 s on 32 vCPUs (AMD EPYC 9755).", "r²SCAN Fermi sheets at 295 K, with their orbits in a magnetic field, in our DFT code, in which at least one calculation stopped for want of memory: 1,195 s on 16 vCPUs (Intel Xeon).", "r²SCAN Fermi sheets at 295 K, with their orbits in a magnetic field, in our DFT code (20 atoms): 305 s on 16 vCPUs (Intel Xeon).", "r²SCAN Fermi sheets at 0 K, with their orbits in a magnetic field, in our DFT code, 2 runs (20 atoms): 206 to 324 s each on 16 vCPUs (AMD EPYC, Intel Xeon).", "PBEsol Fermi sheets at 295 K, with their orbits in a magnetic field, in our DFT code, in which at least one calculation stopped for want of memory: 606 s on 16 vCPUs (Intel Xeon).", "PBEsol Fermi sheets at 295 K, with their orbits in a magnetic field, in our DFT code (20 atoms): 115 s on 16 vCPUs (AMD EPYC).", "LAK Fermi sheets at 295 K, with their orbits in a magnetic field, in our DFT code, in which at least one calculation stopped for want of memory: 511 s on 16 vCPUs (AMD EPYC).", "LAK Fermi sheets at 295 K, with their orbits in a magnetic field, in our DFT code (20 atoms): 212 s on 16 vCPUs (Intel Xeon).", "HSE06 Fermi sheets at 295 K, with their orbits in a magnetic field, in our DFT code, in which at least one calculation stopped for want of memory: 1,858 s on 16 vCPUs (Intel Xeon).", "HSE06 Fermi sheets at 295 K, with their orbits in a magnetic field, in our DFT code (20 atoms): 223 s on 16 vCPUs (AMD EPYC).", "r²SCAN with spin–orbit coupling Fermi sheets at 295 K, with their orbits in a magnetic field, in our DFT code, in which at least one calculation stopped for want of memory, 2 runs: 266 to 643 s each on 16 vCPUs (AMD EPYC, Intel Xeon).", "r²SCAN with spin–orbit coupling Fermi sheets at 295 K, with their orbits in a magnetic field, in our DFT code (20 atoms): 226 s on 32 vCPUs (Intel Xeon).", "r²SCAN Fermi sheets at 295 K, for the sum over their triangles, in our DFT code (20 atoms): 1,086 s on 16 vCPUs (AMD EPYC).", "PBEsol Fermi sheets at 295 K, for the sum over their triangles, in our DFT code (20 atoms): 116 s on 16 vCPUs (AMD EPYC).", "LAK Fermi sheets at 295 K, for the sum over their triangles, in our DFT code (20 atoms): 152 s on 16 vCPUs (AMD EPYC).", "HSE06 Fermi sheets at 295 K, for the sum over their triangles, in our DFT code (20 atoms): 410 s on 16 vCPUs (AMD EPYC).", "r²SCAN with spin–orbit coupling Fermi sheets at 295 K, for the sum over their triangles, in our DFT code, in which at least one calculation stopped for want of memory: 309 s on 16 vCPUs (AMD EPYC).", "r²SCAN with spin–orbit coupling Fermi sheets at 295 K, for the sum over their triangles, in our DFT code (20 atoms): 686 s on 32 vCPUs (Intel Xeon)."]}